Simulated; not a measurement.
{"formula": "SrAuZn2Al", "space_group": "Imm2", "property": "surface energy and work function", "of": {"face": "(1 1 2)", "terminations": ["Au, with SrZnAl at 0.63 Å beneath it as cut", "Zn, with SrZnAl at 0.65 Å beneath it as cut"]}, "method": {"name": "r²SCAN on a slab", "program": "dft", "known_error": "In our r²SCAN tests, work functions were 0.2 eV too low on average and up to 0.7 (37 faces of 16 crystals), and five elements' mean surface energies within 21% of measurement; compounds' are untested."}, "notes": ["The surface stress is rough: in our test on one face of a metal, it went from 0.8 to 1.9 N/m with the mesh and the thickness.", "The cut breaks 10.3 Sr–Zn (3.34 to 3.56 Å), 7.7 Zn–Al (2.62 to 3.06 Å), 5.2 Sr–Al (3.51 to 3.52 Å), 5.2 Sr–Au (3.34 Å), 2.6 Au–Al (2.59 Å), 2.6 Au–Zn (2.65 Å) and 2.6 Zn–Zn (2.56 Å) bonds per nm², for the two new faces together.", "The slab's two sides differ, so its energy and stress are their means, and any pair of numbers is in the order of the terminations.", "The slab is bare and stoichiometric. A learned potential (PET-OMat) chose its cut and starting positions, from which r²SCAN relaxed it, with its middle held. A reconstruction may have been missed, and no other thickness was tried.", "The values leave out spin–orbit coupling."], "values": {"mean_surface_energy_J_per_m2": 0.84, "work_function_eV": [3.48, 3.48], "mean_tensile_surface_stress_averaged_over_directions_N_per_m": 0.6, "outer_atoms_move_out_from_slab_middle_A": [{"Au": -0.32}, {"Zn": -0.26}]}, "structure": {"cell": {"a": 4.308, "b": 4.355, "c": 11.076}, "sites": [["Sr", "2a", 0, 0, 0], ["Au", "2a", 0, 0, 0.3805], ["Zn", "2a", 0, 0, 0.6193], ["Zn", "2b", 0, 0.5, 0.244], ["Al", "2b", 0, 0.5, 0.7503]], "relaxed_in": "r²SCAN", "starting_structure": "a calculated one from the Alexandria database", "slab": {"atoms": 30, "thickness_A": 16.1, "surface_cell": {"a": 6.13, "b": 6.33, "gamma": 90.3}}}, "ground_state": {"method": "r²SCAN", "program": "dft", "energy_above_hull_meV_per_atom": 31, "magnetic_order": "none"}, "run_times": {"this_property": ["The learned potential PET-OMat, first guess at the structure, which DFT may not use (5 atoms): 8 s on 4 vCPUs (Intel Xeon).", "The learned potential PET-OMat, screening and relaxations of candidate slabs, 3 runs (at most 112 atoms): from 39 s (1 face) to 2.7 min (12 faces) on 16 vCPUs (AMD EPYC), summing to 4.2 min.", "r²SCAN relaxation in a fixed cell, 4 runs (cell with vacuum): from 15 s (15 atoms, 81 k-points, 4 steps) to 82 s (40 atoms, 36 k-points, 5 steps) on 16 vCPUs (AMD EPYC), summing to 3.2 min.", "r²SCAN single point, 6 runs: from 17 s (5 atoms, 2,704 k-points) to 72 s (30 atoms, 81 k-points, cell with vacuum) on 16 vCPUs (AMD EPYC), summing to 3.6 min.", "r²SCAN single point, 2 runs (5 atoms): 3.4 min (2,025 k-points) and 3.4 min (2,028 k-points) on 4 vCPUs (Intel Xeon).", "Together these used 3.4 vCPU-hours.", "These runs were for 4 cuts of its faces together."]}}